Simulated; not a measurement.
{"formula": "ZnInCrS4", "space_group": "Imma", "property": "electric field gradients and quadrupole couplings", "method": {"name": "r²SCAN", "program": "dft", "known_error": "In our tests on 74 crystals, none a known magnet or with a U, 83 quadrupole couplings lay typically 10% from the measured ones, but small ones can be far off, and in four salts with nearly degenerate d orbitals Fe's Mössbauer splittings were mostly 1.6 to 3 times too large."}, "notes": ["The gradients are for atoms at rest. Vzz is the tensor's principal value of largest size. A coupling is the size of eQVzz/h, for the isotope's tabulated quadrupole moment Q (Stone, IAEA, INDC(NDS)-0833, 2021). A site's number counts its element's sites in the structure's order.", "Spin–orbit coupling is left out, which can move the gradients at and beside In. In our tests it moved some heavy elements' by next to nothing, and Bi's in Bi₂Se₃ by over half.", "The gradients are those of the magnetic state, whose order, uneven filling of the orbitals or slight distortion can give a site a gradient or an asymmetry that the structure's symmetry forbids. Where it makes a site's atoms differ, the largest is given. An NQR line leaves out the hyperfine field of that order, which would split it.", "The remaining notes are on the crystal's structure and ground state.", "r²SCAN can choose the wrong magnetic order, or give one to a crystal that really has none."], "caution": "Some of these results are doubtful; see the notes after them.", "structure": {"cell": {"a": 7.253, "b": 7.317, "c": 10.391}, "sites": [["Zn", "4e", 0, 0.25, 0.6232], ["In", "4a", 0, 0, 0], ["Cr", "4c", 0.25, 0.25, 0.25], ["S", "8h", 0, 0.0231, 0.2511], ["S", "8i", 0.2478, 0.25, 0.0164]], "relaxed_in": "r²SCAN", "starting_structure": "a calculated one from the Alexandria database"}, "values": {"sites": {"Zn": {"Vzz_1e21_V_per_m2": 0.25, "asymmetry": 0.95, "isotope": "67Zn", "quadrupole_coupling_size_MHz": 0.724, "highest_NQR_line_MHz": 0.193}, "In": {"Vzz_1e21_V_per_m2": 3.08, "asymmetry": 0.02, "Vzz_axis": "at 81° to its shortest bond (to S)", "isotope": "115In", "quadrupole_coupling_size_MHz": 57.5, "highest_NQR_line_MHz": 9.58}, "Cr": {"Vzz_1e21_V_per_m2": -1.0, "asymmetry": 0.58, "isotope": "53Cr", "quadrupole_coupling_size_MHz": 3.62, "highest_NQR_line_MHz": 1.91}, "S1": {"Vzz_1e21_V_per_m2": 3.62, "asymmetry": 0.38, "isotope": "33S", "quadrupole_coupling_size_MHz": 6.08, "highest_NQR_line_MHz": 3.11}, "S2": {"Vzz_1e21_V_per_m2": 3.01, "asymmetry": 0.62, "isotope": "33S", "quadrupole_coupling_size_MHz": 5.04, "highest_NQR_line_MHz": 2.68}}}, "ground_state": {"method": "r²SCAN", "program": "dft", "energy_above_hull_meV_per_atom": 28, "magnetic_order": "antiferromagnetic"}, "notes_on_the_results": {"notes": ["Among the atoms of In, Vzz lies along 2 different directions.", "By Löwdin's projections, In's p orbital along the axis of Vzz holds 0.52 electrons, and the two across it 0.53 each on average. These counts move charge from anions to cations, so they compare only between sites with like neighbours, and to about 0.03 electron. In our tests an imbalance of under 0.2 electron followed the gradient poorly.", "Where the asymmetry is near 1, Vzz's sign and axis say little.", "The remaining notes are on the crystal's structure and ground state.", "Without a U, the gap in r²SCAN of a compound with moments on an open d shell can be several times too narrow."]}, "run_times": {"this_property": ["r²SCAN single point with electric field gradients (28 atoms, 72 k-points, spin-polarised): 22 s on 16 vCPUs (AMD EPYC).", "r²SCAN single point (28 atoms, 72 k-points, spin-polarised): 31 s on 16 vCPUs (AMD EPYC).", "Together these used 14 vCPU-minutes."]}}